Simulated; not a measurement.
{"formula": "P", "space_group": "P-1", "property": "point defect", "of": {"defect": "Se on P's site", "site": ["P", "2i", 0.2898, 0.3689, 0.3291]}, "method": {"name": "r²SCAN+rVV10 supercell at one k-point, searched from several starting structures in PBEsol, corrected for its size, and set against HSE06's band edges", "program": "VASP 6.6.1, with our DFT code for the band edges and the permittivity, and pydefect 0.10.1 for the correction"}, "notes": ["Only the nearest neighbours are listed, so longer bonds may be left out.", "The remaining notes are on the crystal's structure and ground state.", "The gap in r²SCAN+rVV10 is typically 20 to 30% too narrow, by our tests."], "values": {"host_band_gap_eV": 2.34, "stable_charges": [1, 0, -1], "transition_levels": [{"charges": "+1/0", "above_valence_band_eV": 1.06, "below_conduction_band_eV": 1.29}, {"charges": "0/-1", "above_valence_band_eV": 1.82, "below_conduction_band_eV": 0.53}], "formation_energy_with_fermi_level_at_valence_band_top_eV": {"+1": -0.24, "0": 0.81, "-1": 2.63}, "formation_energy_with_fermi_level_in_mid_gap_eV": 0.81, "growth_for_these_energies": {"favours_the_defect": "most", "chemical_potentials_from_elements_at_0_K_eV": {"Se": -0.16, "P": 0.0}, "in_equilibrium_with": ["solid PSe from the Materials Project"]}, "unpaired_electrons": {"+1": 0, "0": 1, "-1": 0}, "capture_of_a_carrier": {"charge_before": 1, "captures": "electron", "zero_phonon_line_eV": 1.29, "relaxation_energy_eV": 0.54, "mean_phonon_energy_meV": 22, "huang_rhys_factor": 24.5, "classical_barrier_to_nonradiative_capture_eV": 0.26, "emission_peak_if_radiative_eV": 0.75, "emission_width_at_300_K_eV": 0.41}}, "structure": {"cell": {"a": 7.134, "b": 11.684, "c": 12.376, "alpha": 105.01, "beta": 107.13, "gamma": 96.34}, "sites": [["P", "2i", 0.0042, 0.4296, 0.3366], ["P", "2i", 0.0362, 0.9495, 0.4209], ["P", "2i", 0.0379, 0.1029, 0.3457], ["P", "2i", 0.0369, 0.4732, 0.7955], ["P", "2i", 0.0467, 0.9887, 0.8463], ["P", "2i", 0.0822, 0.4172, 0.0656], ["P", "2i", 0.1193, 0.8342, 0.9082], ["P", "2i", 0.181, 0.2699, 0.1344], ["P", "2i", 0.2305, 0.6585, 0.3328], ["P", "2i", 0.2344, 0.8273, 0.6478], ["P", "2i", 0.2422, 0.7243, 0.7733], ["P", "2i", 0.2506, 0.1858, 0.6565], ["P", "2i", 0.2574, 0.7756, 0.2233], ["P", "2i", 0.2898, 0.3689, 0.3291], ["P", "2i", 0.2981, 0.2406, 0.8481], ["P", "2i", 0.3635, 0.0808, 0.9054], ["P", "2i", 0.3842, 0.6705, 0.089], ["P", "2i", 0.4038, 0.499, 0.129], ["P", "2i", 0.4627, 0.5449, 0.3249], ["P", "2i", 0.4889, 0.9737, 0.7723], ["P", "2i", 0.489, 0.0825, 0.65]], "relaxed_in": "r²SCAN+rVV10", "starting_structure": "a calculated one from the Materials Project"}, "ground_state": {"method": "r²SCAN+rVV10", "program": "our DFT code", "energy_above_hull_meV_per_atom": 0, "magnetic_order": "none"}, "notes_on_the_results": {"notes": ["Charges from +1 to −1 were calculated, in a supercell of 84 atoms whose images lie 12.4 Å apart. There, at one mean-value k-point, away from Γ, VASP relaxed 13 defect structures with PBEsol, and then, with r²SCAN+rVV10, the best at each charge that the defect held. A relaxation stops, often at its first step in the second functional, once it is predicted to gain under 4 meV more in the first or 8 meV in the second, and that gain is counted. One that runs out of steps may have up to 50 meV left. The size correction (after Kumagai and Oba) uses a static permittivity of 6.2 to 10.4 by axis. Of three sites it is on the one that is lowest at a charge of +1, by 0.16 and 0.24 eV in PBEsol. Its other charges were started only there, and on another site its levels may differ. Of the 21 sites that P has, only three were calculated.", "Aligned by the mean electrostatic potential, HSE06's valence-band top lies 0.29 eV below r²SCAN+rVV10's, and its conduction-band bottom 0.22 eV above r²SCAN+rVV10's, whose gap is 1.84 eV with the supercell's settings. Unless it is said below, a deep level stays put while those edges move, so its depth changes by that edge's shift.", "At a charge of +1, it has 3 P at 2.41 Å, where P had 3 P at 2.24 to 2.30 Å. At a charge of 0, with one unpaired electron and 43% of the atoms' spin on one P, it has 2 P at 2.29 Å, where P had 3 P at 2.24 to 2.30 Å (of which 1 P is now 3.16 Å away), and lies 0.4 Å off the site. At a charge of −1, it has 2 P at 2.27 Å, where P had 3 P at 2.24 to 2.30 Å (of which 1 P is now 3.25 Å away), and lies 0.4 Å off the site.", "At a charge of +1 the defect can capture an electron from the conduction-band bottom, which frees 1.29 eV. The atoms then move, by 5.7 amu^½ Å in mass-weighted distance, and give 0.54 eV to phonons, so the emission peaks at 0.75 eV. By the forces that set off that motion, the phonons' mean energy is 22 meV, and so the Huang–Rhys factor is 25. That makes the band 0.26 eV wide at half its height in the cold, and 0.41 eV at 300 K. The two states' parabolas cross 0.26 eV up, which is the classical barrier to capture without light. Any error in HSE06's gap passes into these energies. Stiff modes rule the phonons' mean energy, so the Huang–Rhys factor is a lower bound. In our tests in GaN, this method's emission peaks were 0.15 to 0.9 eV too low.", "With the Fermi level less than 0.24 eV above the valence-band top its energy is below zero, so it would form until it had pushed the Fermi level back."], "on_the_method": {"known_error": "Twenty donors' levels were 0.15 eV from measured ones on average, but the seven deeper than 0.1 eV were 0.4 off and the worst 1.4; formation energies were 0.5 eV off for Schottky and Frenkel pairs, nearly all in halides, and a like calculation of neutral oxygen vacancies was 0.8 eV off."}}, "run_times": {"this_property": ["Our DFT code, r²SCAN single point, 2 runs (42 atoms): 10 s (12 k-points) and 19 s (48 k-points) on 16 vCPUs (AMD EPYC).", "Our DFT code, r²SCAN single point with band energies, 4 runs (42 atoms, 12 k-points): from 16 s (bands at 15 k-points) to 51 s (bands at 74 k-points) on 16 vCPUs (AMD EPYC), summing to 2.4 min.", "Our DFT code, HSE06 single point with band energies (42 atoms, 6 k-points, bands at 8 k-points): 7.3 min on 32 vCPUs (AMD EPYC).", "Our DFT code, r²SCAN single point with band energies (42 atoms, 24 k-points, bands at 4 k-points): 14 s on 16 vCPUs (AMD EPYC).", "Our DFT code, r²SCAN DFPT Γ-point phonons, permittivity and Born charges with their ground state (42 atoms, 24 k-points, further k-points of its own for the field's response): 6.0 min on 16 vCPUs (AMD EPYC).", "pydefect, finite-size charge corrections, 13 runs: 2 to 4 s each on 4 vCPUs (AMD EPYC), summing to 48 s.", "Its runs, timed or not, include those on the perfect crystal, and any on an element, but not those behind its hull of competing phases."]}}